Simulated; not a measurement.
{"formula": "ZrAsO4", "space_group": "Cm", "property": "effective masses", "method": {"name": "r²SCAN without spin–orbit coupling or phonons, as the bare bands' conductivity masses, averaged over each edge's carriers at 300 K", "program": "The DFT code and BoltzTraP2 26.3.1", "known_error": "We have no test on bands as narrow as its holes', whose masses depend strongly on the functional, and whose real carriers often hop as small polarons, while in our tests the electrons' masses of 12 semiconductors were 8% off HSE06's."}, "notes": ["A carrier's mass is the harmonic mean over directions.", "The distance to the next band is the least at one k-point, among the states within 0.1 eV of the edge.", "Coordinates of k are in the reciprocal axes of the conventional cell.", "The remaining notes are on the crystal's structure and ground state.", "The gap in r²SCAN is typically 20 to 30% too narrow, by our tests."], "structure": {"cell": {"a": 8.721, "b": 6.669, "c": 6.525, "beta": 109.68}, "sites": [["Zr", "2a", 0, 0, 0], ["Zr", "2a", 0.4659, 0, 0.1937], ["As", "2a", 0.5447, 0, 0.7677], ["As", "2a", 0.9133, 0, 0.4271], ["O", "2a", 0.0278, 0, 0.689], ["O", "2a", 0.238, 0, 0.1572], ["O", "2a", 0.7157, 0, 0.3925], ["O", "2a", 0.7508, 0, 0.8863], ["O", "4b", 0.4712, 0.3129, 0.2909], ["O", "4b", 0.4924, 0.1815, 0.9395]], "relaxed_in": "r²SCAN", "starting_structure": "a calculated one from the Open Quantum Materials Database"}, "values": {"electron_mass_mₑ": 1.2, "electron_masses_by_direction_mₑ": {"at 18° from [10−1]": 0.83, "along b": 0.97, "along [101]": 5.3}, "electron_density_of_states_mass_mₑ": 2.3, "effective_density_of_conduction_states_at_300_K_per_cm3": 8.5e+19, "conduction_bottom_at": "near k = (0.68, 0, −0.18)", "distance_to_the_next_conduction_band_eV": 0.44, "hole_mass_mₑ": 3.9, "hole_masses_by_direction_mₑ": {"at 14° from the normal to the ab plane": 2.6, "along b": 4.1, "at 14° from a": 7.2}, "hole_density_of_states_mass_mₑ": 6.9, "effective_density_of_valence_states_at_300_K_per_cm3": 4.5e+20, "valence_top_at": "near k = (0, 0.37, 0.5)", "distance_to_the_next_valence_band_eV": 0.06}, "ground_state": {"method": "r²SCAN", "program": "dft", "energy_above_hull_meV_per_atom": 45, "magnetic_order": "none"}, "run_times": {"this_property": ["r²SCAN single point with band energies, 2 runs (12 atoms, 48 k-points): 9 s (bands at 2 k-points) and 25 s (bands at 88 k-points) on 4 vCPUs (AMD EPYC).", "r²SCAN single point with band energies, 4 runs (12 atoms, 48 k-points): from 19 s (bands at 256 k-points) to 23 s (bands at 296 k-points) on 16 vCPUs (AMD EPYC), summing to 85 s.", "BoltzTraP2, band interpolation and Boltzmann transport (12 atoms, 5 bands, 600 irreducible k-points): 7 s on 4 vCPUs (AMD EPYC).", "Together these used 25 vCPU-minutes."]}}